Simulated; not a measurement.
{"formula": "Cs2AgCeCl6", "space_group": "Fm-3m", "property": "orbital make-up of the electronic states", "method": {"name": "r²SCAN+U (U = 1 eV on Ce), with Löwdin's projections of the states", "program": "dft", "known_error": "We haven't tested it with a U on an f shell, and without a U another choice of orbitals often changes a share by 10 to 60% of itself, and typically moves a centre by 0.1 eV, or by 0.3 for an early metal's d and 0.7 for a metal's p."}, "notes": ["The DFT code projects the states on free atoms' orbitals, made orthogonal by Löwdin's method, and our own script averages over energy, so counts and shares are approximate.", "A shell's centre is the mean energy of the middle 80% of its filled states, over all its element's atoms, and its marks are the means around their 10% and 90% points. Its count includes its share of the bonds, so a formally empty shell has one too.", "Energies are from the valence-band top, and states are counted down to −12 eV, or −17 for Cs 5p, Ce 5d and Cl 3p. A shell may have gaps between its marks, so its centre is a mean and needn't be a level. Weight in a distant band can pull a mark far out, and the centre too.", "The U lowers the filled states of the shell that it acts on and raises the empty ones, so these figures depend on its size.", "The shares of the highest filled and the lowest empty state are means over any states that are degenerate with them. Those within 0.3 eV can differ, since a flatter band nearby can outweigh that state.", "The rest of the states lies in shells that aren't named, such as most elements' outer s, or in no orbital, as between the atoms. Most metals' empty p shells aren't projected on, so their neighbours' counts and shares take in part of that weight.", "The empty d shell of Cs isn't projected on, so the other atoms' shares take in part of that weight.", "The d shell of Ce is wide enough to take in part of the neighbours' states, so its weight in the filled states can be too high.", "These states are calculated without spin–orbit coupling, which would split Ce 4f and Cs 5p.", "The remaining notes are on the crystal's structure and ground state.", "In our tests on UO₂, CeO₂ and CeF₃, the gap in r²SCAN+U was about 1 to 3 eV too narrow (against the measured gaps in Chen and Kaltsoyannis, J. Phys. Chem. C 126, 11426, 2022; Lukens et al., Chemical Science, 2023; and Itoh et al., Journal of Luminescence, 2009).", "r²SCAN+U can choose the wrong magnetic order, or give one to a crystal that really has none."], "caution": "The crystal's structure or ground state is in some doubt; see the notes after the results.", "values": {"filled_shells": {"Cs 5p": {"electrons_per_atom": 6.0, "centre_eV": -8.24, "lower_mark_eV": -8.3, "upper_mark_eV": -8.2}, "Ag 4d": {"electrons_per_atom": 9.9, "centre_eV": -2.47, "lower_mark_eV": -4.2, "upper_mark_eV": -1.2}, "Ce 5d": {"electrons_per_atom": 1.6, "centre_eV": null, "lower_mark_eV": null, "upper_mark_eV": -2.5}, "Ce 4f": {"electrons_per_atom": 1.2, "centre_eV": -0.2, "lower_mark_eV": -2.5, "upper_mark_eV": 0.0}, "Cl 3p": {"electrons_per_atom": 5.6, "centre_eV": -3.23, "lower_mark_eV": -4.4, "upper_mark_eV": -2.2}}, "shares_within_0.3_eV_of_the_valence_band_top_percent": {"Ce 4f": 100}, "shares_within_0.3_eV_of_the_conduction_band_bottom_percent": {"Ce 4f": 95, "Cl 3p": 3, "the rest": 2}, "shares_of_the_highest_filled_state_percent": {"Ce 4f": 100}, "shares_of_the_lowest_empty_state_percent": {"Ce 4f": 95, "Cl 3p": 1, "the rest": 4}, "other_spins_edge_below_the_valence_band_top_eV": 1.0, "other_spins_edge_above_the_conduction_band_bottom_eV": 0.88, "top_and_bottom_have_opposite_spins": false}, "structure": {"cell": {"a": 10.932}, "sites": [["Cs", "8c", 0.25, 0.25, 0.25], ["Ag", "4a", 0, 0, 0], ["Ce", "4b", 0.5, 0.5, 0.5], ["Cl", "24e", 0.249, 0, 0]], "relaxed_in": "r²SCAN+U (U = 1 eV on Ce)", "starting_structure": "a calculated one from the Materials Project"}, "ground_state": {"method": "r²SCAN+U", "program": "dft", "energy_above_hull_meV_per_atom": 4, "magnetic_order": "ferromagnetic", "kind_of_order_is_decided_in_this_method": false}, "notes_on_the_results": {"notes": ["Part of Ce 5d lies far down, among the s bands, which pull its lower mark down to −15.4 eV, and can pull its centre too, which comes out at −5.41 eV, so neither is given as a value.", "The highest energy at which Cs 5p holds most of the states is −8.18 eV, and the next band begins 3.20 eV above that.", "The remaining notes are on the crystal's structure and ground state.", "The magnetic order is undecided, since the lowest states are too close to rank with confidence. The spins lie 7.7 Å or more apart and hardly couple, so they would be paramagnetic at all but the lowest temperatures.", "The electrons with a U may settle in several states, and this is the lowest that a search found in this cell."]}, "run_times": {"this_property": ["r²SCAN+U single point with density of states (10 atoms, 4×4×4 k-mesh, 9×9×9 k-mesh for the density of states, spin-polarised): 17 s on 16 vCPUs (Intel Xeon)."]}}